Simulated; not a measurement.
{"formula": "MgCrRh6", "space_group": "P4/mmm", "property": "Bader charges", "method": {"name": "r²SCAN, with Bader's analysis of the density", "program": "our DFT code", "known_error": "In our tests on over 100 crystals, our DFT code's and VASP's mean charges of an element differed by 0.01 e in the median, and by about 0.3 e at most, in perchlorates, where our DFT code's match a calculation with all the electrons."}, "notes": ["Sites are numbered by element in the order of the structure's list, and are given only where an element's atoms differ by 0.05 e or more.", "A Bader charge is not an oxidation state: in a salt it's usually smaller, and in an alloy it also counts how the atoms share the space.", "Our own script averages the atoms' charges, and gives any maximum of the density on a bond between two like atoms of a non-metal or metalloid to those atoms.", "Electrons between the atoms, as in an electride, count as an atom's unless the density has a maximum there.", "The remaining notes are on the crystal's structure and ground state.", "r²SCAN puts the magnetic metals Cr, Fe and Co too low in energy beside many of their compounds, so one that has been made can seem unstable, most of all where that element is among its competing phases.", "r²SCAN can give a metal moments that are too large, or that the real one lacks, and can choose the wrong order."], "structure": {"cell": {"a": 3.808, "c": 7.65}, "sites": [["Mg", "1a", 0, 0, 0], ["Cr", "1b", 0, 0, 0.5], ["Rh", "1c", 0.5, 0.5, 0], ["Rh", "1d", 0.5, 0.5, 0.5], ["Rh", "4i", 0, 0.5, 0.2587]], "relaxed_in": "r²SCAN", "starting_structure": "a calculated one from the Alexandria database"}, "values": {"mean_charges_e": {"Mg": 1.62, "Cr": 1.06, "Rh": -0.45}, "charges_of_unlike_sites_e": {"Rh1": -0.61, "Rh2": -0.31, "Rh3": -0.44}, "mean_basin_volumes_Å3": {"Mg": 4.9, "Cr": 9.4, "Rh": 16.1}}, "ground_state": {"method": "r²SCAN", "program": "our DFT code", "energy_above_hull_meV_per_atom": 27, "magnetic_order": "antiferromagnetic"}, "run_times": {"this_property": ["Our DFT code, r²SCAN single point with Bader charges (16 atoms, 392 k-points, spin-polarised): 22 s on 16 vCPUs (AMD EPYC)."]}}